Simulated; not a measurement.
{"formula": "GaAlP2", "space_group": "I-42d", "property": "point defect", "of": {"defect": "Si on Al's site"}, "method": {"name": "HSE06 supercell at one k-point, with the atoms held where r²SCAN left them after a search in PBEsol, and corrected for its size", "program": "VASP 6.6.1, with our DFT code for the band gap and the permittivities, and pydefect 0.10.1 for the correction", "known_error": "Twenty donors' levels were 0.13 eV from measured ones on average, but the eight deeper than 0.1 eV were 0.3 off and the worst 1.2."}, "notes": ["Charges from +1 to −1 were calculated, in a supercell of 48 atoms whose images lie 10.2 Å apart. There, at one mean-value k-point, away from Γ, VASP relaxed twelve defect structures with PBEsol, and then, with r²SCAN, the best at each charge that the defect held. A relaxation stops, often at its first step in the second functional, once it is predicted to gain under 4 meV more in the first or 8 meV in the second, and that gain is counted. One that runs out of steps may have up to 50 meV left. The size correction (after Kumagai and Oba) uses a static permittivity of 10.4.", "Only the nearest neighbours are listed, so longer bonds may be left out.", "A shallow level's depth isn't the hybrid's own, since the model takes its mass and permittivity from the study in r²SCAN.", "The remaining notes are on the crystal's structure and ground state.", "The gap in r²SCAN is typically 20 to 30% too narrow, by our tests."], "caution": "Some of these results are doubtful; see the notes after them.", "structure": {"cell": {"a": 5.465, "c": 10.935}, "sites": [["Ga", "4a", 0, 0, 0], ["Al", "4b", 0, 0, 0.5], ["P", "8d", 0.2496, 0.25, 0.125]], "relaxed_in": "r²SCAN", "starting_structure": "a calculated one from the Alexandria database"}, "values": {"host_band_gap_eV": 2.28, "stable_charges": [1, 0], "transition_levels": [{"charges": "+1/0", "above_valence_band_eV": 2.24, "below_conduction_band_eV": 0.05, "kind": "shallow donor"}]}, "ground_state": {"method": "r²SCAN", "program": "our DFT code", "energy_above_hull_meV_per_atom": 4, "magnetic_order": "none"}, "notes_on_the_results": {"notes": ["VASP then ran HSE06 on three of the defect's structures and on the perfect cell, with the atoms held. Those are the states that were stable in r²SCAN or might become so, and the hybrid hasn't tested any other charge. The valence-band top is the perfect cell's highest level, moved by r²SCAN's step from its k-point to the true top, and the gap of 2.3 eV is HSE06's by our DFT code.", "As the Fermi level rises through the gap, the defect's charge goes from +1 to 0. (+1/0) is shallow: no deeper state of its electron was found, and a hydrogen-like model with a calculated band mass of 0.36 free-electron masses binds it by roughly 0.046 eV. No negative state was found to be stable in the gap (though the crossing (+1/−1) lies only 0.23 eV inside the conduction band).", "Counting from the valence-band top, the study from r²SCAN's energies, in the same gap, has (+1/0) shallow, about 0.046 eV from the conduction-band bottom by a hydrogen-like model.", "At a charge of +1, it has 4 P at 2.29 Å, where Al had 4 P at 2.37 Å.", "In HSE06 some of the charge is in a band at a charge of 0, so that state is left out.", "These further numbers aren't settled. A state at a charge of 0 isn't counted, since some of the charge is in a band. If it is counted, then by HSE06's own states, at +1, 0 and −1, (+1/0) lies 0.13 eV below the conduction-band bottom. The energy of so spread an electron depends on the cell. At its one k-point, the perfect crystal's lowest empty level lies 0.30 eV above the conduction-band bottom, and the electron gains up to 0.13 eV by exchange with itself.", "Another form of this crystal is 1 meV per atom lower, so this one may be unstable to a distortion that this supercell can't hold."]}, "run_times": {"this_property": ["Our DFT code, r²SCAN single point (8 atoms, 75 k-points): 6 s on 4 vCPUs (AMD EPYC).", "Our DFT code, HSE06 single point with band energies (8 atoms, 75 k-points, bands at 3 k-points): 28 s on 16 vCPUs (AMD EPYC).", "Our DFT code, r²SCAN single point with band energies (8 atoms, 147 k-points, bands at 4 k-points): 9 s on 4 vCPUs (AMD EPYC).", "Our DFT code, r²SCAN DFPT Γ-point phonons, permittivity and Born charges with their ground state (8 atoms, 5×5×5 k-mesh, further k-points of its own for the field's response): 27 s on 16 vCPUs (AMD EPYC).", "pydefect, finite-size charge corrections, 13 runs: 2 s each on 4 vCPUs (AMD EPYC), summing to 26 s.", "Its runs, timed or not, include those on the perfect crystal, and the semilocal search for the defect's structures."]}}